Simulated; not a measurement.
{"material": "amorphous Ti₆₃Ta₂₄La₁₃ oxide", "nominal_atomic_percent": {"La": 4.26, "O": 67.27, "Ta": 7.86, "Ti": 20.62}, "how_its_cells_were_made": "The learned potential PET-MAD-S 1.6 cooled 6 melts of about 99 atoms (starting temperature 2800 to 3900 K) at 62 to 85 K/ps, with its pressure corrected to DFT's, to 45% of their starting temperature, and then to 300 K in a few ps. VASP, in r²SCAN+rVV10 without spin, then relaxed each glass's atoms and volume at 0 K. Springs kept the hot anions from pairing. So fast a quench leaves more disorder than a real glass has, and the composition may really crystallise or unmix.", "cell": "Number 4 of 6. One cell's values scatter about the glass's.", "atoms_in_the_cell": {"La": 5, "O": 65, "Ta": 7, "Ti": 20}, "structure": {"method": "A learned potential's quench, last relaxed in r²SCAN+rVV10 by our DFT code.", "cubic_cell_side_angstrom": 10.558, "positions_angstrom": {"La": [[1.73, 0.65, 2.22], [6.22, 10.18, 7.47], [4.35, 7.29, 5.4], [9.59, 5.92, 9.35], [4.8, 3.73, 7.03]], "O": [[10.44, 9.94, 0.87], [7.81, 4.75, 4.36], [4.85, 2.18, 0.12], [1.38, 1.39, 8.46], [5.77, 7.61, 0.3], [5.02, 1.48, 6.13], [6.68, 1.71, 8.81], [2.89, 10.38, 5.07], [5.88, 9.99, 1.15], [8.05, 8.8, 2.4], [5.55, 7.8, 7.67], [8.12, 8.45, 7.4], [7.1, 7.57, 5.15], [0.8, 7.46, 1.54], [0.93, 5.93, 6.95], [3.3, 2.23, 3.94], [8.46, 9.86, 5.09], [2.68, 5.2, 0.57], [0.27, 0.06, 5.97], [5.4, 9.55, 5.29], [8.89, 5.65, 6.67], [2.25, 5.31, 4.48], [3.0, 8.81, 0.62], [4.72, 5.32, 4.01], [2.51, 8.41, 6.93], [8.92, 7.69, 0.34], [0.37, 9.66, 3.51], [6.31, 0.42, 3.62], [1.81, 4.0, 2.56], [8.56, 3.31, 2.43], [7.37, 1.74, 1.02], [4.57, 0.22, 9.22], [8.57, 2.12, 4.78], [3.86, 10.23, 2.75], [2.13, 3.25, 6.24], [10.37, 4.53, 4.57], [7.43, 5.73, 2.13], [8.96, 0.65, 2.81], [3.42, 6.98, 2.18], [5.12, 4.86, 9.39], [7.44, 3.31, 6.89], [0.8, 4.08, 9.43], [4.82, 4.46, 1.71], [10.48, 9.5, 8.54], [7.3, 9.86, 9.74], [5.96, 5.58, 6.35], [1.11, 6.99, 9.48], [8.44, 3.75, 9.64], [9.99, 3.08, 7.18], [9.98, 4.76, 1.11], [0.2, 2.26, 1.04], [8.51, 0.59, 7.31], [2.62, 2.64, 0.52], [10.48, 8.1, 5.97], [7.27, 6.35, 8.82], [9.36, 1.39, 9.7], [3.26, 3.08, 8.69], [9.87, 6.83, 3.56], [0.63, 1.91, 4.01], [6.04, 2.9, 3.58], [1.92, 7.68, 4.51], [5.53, 8.06, 3.17], [3.57, 7.09, 9.44], [2.01, 0.29, 10.46], [3.52, 5.83, 7.15]], "Ta": [[7.04, 9.11, 4.05], [4.48, 0.75, 4.52], [7.34, 6.7, 6.9], [4.52, 8.77, 1.73], [0.63, 6.35, 5.13], [9.04, 5.24, 2.88], [8.97, 2.76, 0.57]], "Ti": [[1.23, 3.85, 0.73], [2.32, 6.9, 7.94], [4.16, 3.92, 0.05], [2.23, 7.16, 0.4], [6.16, 4.63, 3.19], [7.57, 1.79, 3.13], [3.29, 5.27, 2.68], [8.8, 3.84, 5.82], [1.25, 3.08, 7.88], [9.52, 9.5, 6.93], [1.78, 3.3, 4.43], [5.37, 6.76, 9.21], [1.5, 9.23, 5.47], [3.18, 1.4, 9.59], [7.4, 8.61, 0.49], [8.33, 2.18, 8.16], [0.26, 0.19, 9.74], [6.1, 0.82, 10.4], [10.08, 8.61, 2.07], [9.8, 0.7, 4.45]]}}, "density": {"method": "The volume that VASP's r²SCAN+rVV10 gave after the learned potential's quench.", "known_error": "It was 4% from the measured density (root mean square) in 45 oxide glasses and dense films.", "g_per_cm3": 5.58}, "thermal_conductivity": {"method": "Calculated by the harmonic theory of Allen and Feldman, in r²SCAN+rVV10 without spin, by our plane-wave PAW DFT code. That relaxed the cell's atoms again at its volume, to 0.003 eV/Å, and found its force constants by perturbation theory, at 500 eV and Γ. They were interpolated to 4×4×4 wavevectors, with the long-ranged forces of the Born charges. A mode's diffusivity sums its couplings to the others by the heat flux, and we gave that sum's delta function a Gaussian's standard deviation of 1.2 meV, which is four spacings of the lower half of the modes. The modes have Bose–Einstein statistics, and the structure is frozen at every temperature. Anharmonicity, the long free paths of sound waves, any electrons' heat and a film's interfaces are left out.", "known_error": "It usually reads low, and it failed its check on films. For about 55 bulk oxide glasses at room temperature, it gave a median 0.8 of the measured value, and 0.65 to 1.1 for eight in ten. About a quarter of those were measured as diffusivities, which we multiplied by our own heat capacities. For 19 oxide and nitride films the median was 0.8 too, but that range was 0.5 to 1.6, and it predicted the changes between one laboratory's films no better than assuming none. In–Zn and In–Ga–Zn oxides read 0.45 to 0.75, and no oxide of Hf or Zr could be checked. Other temperatures are nearly unchecked, and the cold values can be much lower still, as Si₃N₄'s was at 100 K.", "at_300_k_w_per_m_k": 0.967, "along_x_y_and_z_at_300_k_w_per_m_k": [1.02, 0.889, 0.989], "by_temperature_w_per_m_k": {"100 K": 0.439, "150 K": 0.638, "200 K": 0.785, "250 K": 0.891, "300 K": 0.967, "400 K": 1.06, "500 K": 1.12, "600 K": 1.15}}, "dielectric_response": {"method": "Perturbation theory in r²SCAN+rVV10 by our DFT code, on a shifted 2×2×2 mesh, with the ions' part from the harmonic modes at Γ. One soft mode can dominate that part in a cell.", "known_error": "These weren't themselves checked against measurements. In 356 oxide cells both constants were a median 2% above those of a method in VASP, whose static constant erred by about 25% against measured oxides. That one was 1.6 to 1.8 times too high for five of nine films with much La or Zr, and only 0.4 to 0.6 of the four highest measured constants, those of Nb₂O₅, SrTa₂O₆, LaLuO₃ and a bismuth borate.", "electronic_dielectric_constant": 5.21, "static_dielectric_constant": 47.4, "mean_born_charges_e": {"La": 4.5, "O": -2.67, "Ta": 6.34, "Ti": 5.34}}, "run_times": ["r²SCAN+rVV10 relaxation, perturbation theory with a field and Allen–Feldman sums in our DFT code (97 atoms): 491 s on 16 vCPUs (AMD EPYC)."]}